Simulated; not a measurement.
{"formula": "Ba2ZnSi2", "space_group": "C2/m", "property": "orbital make-up of the electronic states", "method": {"name": "r²SCAN, with Löwdin's projections of the states", "program": "our DFT code", "known_error": "In our tests on 61 crystals, our DFT code and VASP agreed within 0.05 eV on a centre and 1 point on a share nine times in ten, but another choice of orbitals often changes a share by 10 to 60% of itself, and typically moves a centre by 0.1 eV, or by 0.3 for an early metal's d and 0.7 for a metal's p."}, "notes": ["Our DFT code projects the states on free atoms' orbitals, made orthogonal by Löwdin's method, and our own script averages over energy, so counts and shares are approximate.", "A shell's centre is the mean energy of the middle 80% of its filled states, over all its element's atoms, and its marks are the means around their 10% and 90% points. Its count includes its share of the bonds, so a formally empty shell has one too.", "In our tests against measurement (in arXiv:1505.05245 and arXiv:2007.11150), r²SCAN put the d states of Zn and Cd 1.6 to 3.2 eV too high.", "Energies are from the Fermi level, and states are counted down to −17 eV. A shell may have gaps between its marks, so its centre is a mean and needn't be a level. Weight in a distant band can pull a mark far out, and the centre too.", "Densities of states are of both spins, and are converged to about 5%, except beside narrow peaks and in dips. Those at the Fermi level are averaged over about 0.1 eV, so beside a steep edge they take in its tail.", "The rest of the states lies in shells that aren't named, such as most elements' outer s, or in no orbital, as between the atoms. Most metals' empty p shells aren't projected on, so their neighbours' counts and shares take in part of that weight.", "The empty d shell of Ba is projected on for the shares, and not for the counts.", "The d shell of Ba is wide enough to take in part of the neighbours' states, so its weight at the Fermi level can be too high.", "These states are calculated without spin–orbit coupling, which would split Ba 5p."], "caution": "The crystal's structure or ground state is in some doubt; see the notes after the results.", "structure": {"cell": {"a": 12.369, "b": 4.504, "c": 11.282, "beta": 115.1}, "sites": [["Ba", "4i", 0.12, 0, 0.4141], ["Ba", "4i", 0.2805, 0, 0.8473], ["Zn", "4i", 0.4551, 0, 0.1871], ["Si", "4i", 0.0307, 0, 0.9124], ["Si", "4i", 0.4155, 0, 0.3922]], "relaxed_in": "r²SCAN", "starting_structure": "a calculated one from the Alexandria database"}, "values": {"filled_shells": {"Ba 5p": {"electrons_per_atom": 6.0, "centre_eV": -13.89, "lower_mark_eV": -14.3, "upper_mark_eV": -13.4}, "Zn 3d": {"electrons_per_atom": 10.0, "centre_eV": -7.59, "lower_mark_eV": -7.8, "upper_mark_eV": -7.3}, "Si 3p": {"electrons_per_atom": 3.8, "centre_eV": -2.16, "lower_mark_eV": -6.1, "upper_mark_eV": -0.7}}, "states_at_the_fermi_level_per_eV_per_atom": 0.53, "mean_states_per_eV_per_atom_in_ranges_from_the_fermi_level": {"−1.5 to 0 eV": 0.49, "−0.3 to 0 eV": 0.32, "0 to 0.3 eV": 0.62, "0 to 1.5 eV": 0.53}, "shares_at_the_fermi_level_percent": {"Ba 5d": 61, "Si 3p": 20, "the rest": 19}, "states_at_the_fermi_level_per_eV_per_atom_of_its_element": {"Ba 5d": 0.81, "Zn 3d": 0.008, "Si 3p": 0.26}}, "ground_state": {"method": "r²SCAN", "program": "our DFT code", "energy_above_hull_meV_per_atom": 71, "magnetic_order": "ferromagnetic", "kind_of_order_is_decided_in_this_method": false}, "notes_on_the_results": {"notes": ["Within 1.5 eV of the Fermi level the density of states, per eV and atom and averaged over about 0.1 eV, is highest (0.86) at −0.85 eV. It stays above half of that from −2.43 to −0.63 eV, which reaches beyond those 1.5 eV. Within 1.5 eV of the Fermi level it is lowest (0.22) at −0.25 eV.", "The remaining notes are on the crystal's structure and ground state.", "DFT often gives a metal weak moments that the real one lacks, so this one's may not be real."]}, "run_times": {"this_property": ["Our DFT code, r²SCAN single point with density of states, 2 runs (10 atoms, 9×9×9 k-mesh, 16×16×16 k-mesh for the density of states, spin-polarised): 15 min each on 16 vCPUs (AMD EPYC).", "Of these, the runs added for the analysis of the shells (methods run: r²SCAN) used 4.1 vCPU-hours.", "Of these, the runs added for the analysis of the Fermi level (methods run: r²SCAN) used 4.1 vCPU-hours.", "A calculation may also rest on runs that weren't added for it."]}}